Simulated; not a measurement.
{"formula": "KPbBiBr6", "space_group": "P-31c", "property": "electric field gradients and quadrupole couplings", "method": {"name": "r²SCAN+rVV10", "program": "dft", "known_error": "In our tests on 74 crystals, 83 quadrupole couplings of various elements lay typically 10% from the measured ones, and within 25% four times in five, though small ones can be far off."}, "notes": ["The gradients are for atoms at rest. Vzz is the tensor's principal value of largest size. A coupling is the size of eQVzz/h, for the isotope's tabulated quadrupole moment Q (Stone, IAEA, INDC(NDS)-0833, 2021, and for Bi arXiv:2503.19488). The gradients are calculated with harder PAW data than usual, which can change the gradients at elements other than Bi by about a tenth.", "Spin–orbit coupling is left out, which can move the gradients at and beside Pb and Bi. In our tests it moved some heavy elements' by next to nothing, and Bi's in Bi₂Se₃ by over half.", "The remaining notes are on the crystal's structure and ground state.", "Without spin–orbit coupling, the gap in r²SCAN+rVV10 of a compound of Pb, Bi or Po can be far wider than the real one, as it is in PbTe and Bi₂Te₃.", "With spin–orbit coupling a gap in r²SCAN+rVV10 is usually too narrow, so it needn't be nearer the real one than the gap without."], "caution": "Some of these results are doubtful; see the notes after them.", "values": {"sites": {"K": {"Vzz_1e21_V_per_m2": 0.182, "asymmetry": 0.0, "isotope": "39K", "quadrupole_coupling_size_MHz": 0.266, "highest_NQR_line_MHz": 0.133}, "Pb": {"Vzz_1e21_V_per_m2": 3.06, "asymmetry": 0.0}, "Bi": {"Vzz_1e21_V_per_m2": 0.78, "asymmetry": 0.0, "Vzz_axis": "along c", "isotope": "209Bi", "quadrupole_coupling_size_MHz": 8.01, "highest_NQR_line_MHz": 1.33}, "Br": {"Vzz_1e21_V_per_m2": -17.7, "asymmetry": 0.93, "isotope": "79Br", "quadrupole_coupling_size_MHz": 132, "highest_NQR_line_MHz": 74.9}}}, "structure": {"cell": {"a": 7.566, "c": 13.587}, "sites": [["K", "2b", 0, 0, 0], ["Pb", "2c", "1/3", "2/3", 0.25], ["Bi", "2d", "2/3", "1/3", 0.25], ["Br", "12i", 0.0158, 0.3716, 0.6257]], "relaxed_in": "r²SCAN+rVV10", "starting_structure": "a calculated one from the Alexandria database"}, "ground_state": {"method": "r²SCAN+rVV10", "program": "dft", "energy_above_hull_meV_per_atom": 33, "magnetic_order": "none"}, "notes_on_the_results": {"notes": ["By Löwdin's projections, Bi's p orbital along the axis of Vzz holds 0.65 electrons, and the two across it 0.66 each on average. These counts move charge from anions to cations, so they compare only between sites with like neighbours, and to about 0.03 electron. In our tests an imbalance of under 0.2 electron followed the gradient poorly.", "Where the asymmetry is near 1, Vzz's sign and axis say little."]}, "run_times": {"this_property": ["r²SCAN+rVV10 single point with electric field gradients (18 atoms, 75 k-points, 800 eV cutoff): 37 s on 16 vCPUs (Intel Xeon).", "r²SCAN+rVV10 single point (18 atoms, 75 k-points): 14 s on 16 vCPUs (Intel Xeon).", "Together these used 14 vCPU-minutes."]}}